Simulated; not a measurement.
{"formula": "C3H13Cl2N3OPt", "space_group": "P-1", "property": "band gap", "method": {"name": "HSE06, without phonons or spin–orbit coupling, but for the values that name the coupling", "program": "dft", "known_error": ""}, "notes": ["If this gap lies between the filled and the empty d levels of Pt, excitations within that shell can absorb light far below it.", "HSE06's band edges were sought on its k-mesh, at points where the ground state's bands lie at or near their edges, and where its own levels pointed to a narrower gap. So a place that symmetry doesn't fix is usually taken from those bands, and is only rough.", "The change that spin–orbit coupling makes to the gap is from HSE06 made self-consistent with it.", "Coordinates of k are in the reciprocal axes of the conventional cell."], "values": {"band_gap_eV": 3.41, "gap_type": "indirect", "valence_top_at": "zone-boundary point k = (0.5, 0, −0.5)", "conduction_bottom_at": "near k = (0.5, −0.43, 0.33)", "least_direct_gap_eV": 3.48, "least_direct_gap_at": "zone-boundary point k = (0.5, 0, 0)", "band_gap_with_spin_orbit_eV": 3.32, "least_direct_gap_with_spin_orbit_eV": 3.39}, "structure": {"cell": {"a": 6.196, "b": 6.629, "c": 11.42, "alpha": 105.38, "beta": 96, "gamma": 97.48}, "sites": [["N", "2i", 0.0437, 0.2497, 0.4969], ["N", "2i", 0.2467, 0.7001, 0.8978], ["N", "2i", 0.4372, 0.8546, 0.1582], ["H", "2i", 0.0627, 0.178, 0.3135], ["H", "2i", 0.1014, 0.8391, 0.3617], ["H", "2i", -0.0021, 0.5674, 0.3305], ["H", "2i", 0.1428, 0.7939, 0.9398], ["H", "2i", 0.1751, 0.5462, 0.8848], ["H", "2i", 0.2442, 0.6789, 0.4355], ["H", "2i", 0.2579, 0.7267, 0.814], ["H", "2i", 0.3123, 0.1361, 0.5707], ["H", "2i", 0.3105, 0.9361, 0.15], ["H", "2i", 0.352, 0.4142, 0.5894], ["H", "2i", 0.3548, 0.2348, 0.4428], ["H", "2i", 0.3831, 0.725, 0.1864], ["H", "2i", 0.4411, 0.0456, 0.7768], ["Pt", "2i", 0.4464, 0.2486, 0.0048], ["C", "2i", 0.0526, 0.7948, 0.6192], ["C", "2i", 0.0831, 0.7069, 0.4022], ["C", "2i", 0.2794, 0.259, 0.5266], ["O", "2i", 0.2518, 0.8029, 0.6514], ["Cl", "2i", 0.0981, 0.1922, 0.8921], ["Cl", "2i", 0.3171, 0.3678, 0.1904]], "relaxed_in": "r²SCAN+rVV10", "starting_structure": "a measured one from the Crystallography Open Database"}, "ground_state": {"method": "r²SCAN+rVV10", "program": "dft", "energy_above_hull_meV_per_atom": 129, "band_gap_eV": 2.21, "band_gap_with_spin_orbit_eV": 2.12, "magnetic_order": "none"}, "run_times": {"this_property": ["HSE06 single point with band energies (46 atoms, 24 k-points, bands at 7 k-points): 39 s on 32 vCPUs (Intel Xeon).", "HSE06 single point with band energies (46 atoms, 12 k-points, bands at 3 k-points): 29 s on 16 vCPUs (Intel Xeon).", "HSE06+SOC single point with band energies (46 atoms, 12 k-points, bands at 3 k-points): 2.1 min on 32 vCPUs (Intel Xeon).", "Together these used 97 vCPU-minutes."]}}